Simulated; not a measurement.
{"formula": "Ti2S", "space_group": "Pnma", "property": "Bader charges", "method": {"name": "r²SCAN, with Bader's analysis of the density", "program": "our DFT code", "known_error": "In our tests on over 100 crystals, our DFT code's and VASP's mean charges of an element differed by 0.01 e in the median, and by about 0.3 e at most, in perchlorates, where our DFT code's match a calculation with all the electrons."}, "notes": ["Sites are numbered by element in the order of the structure's list, and are given only where an element's atoms differ by 0.05 e or more.", "A Bader charge is not an oxidation state: in a salt it's usually smaller, and in an alloy it also counts how the atoms share the space.", "Our own script averages the atoms' charges, and gives any maximum of the density on a bond between two like atoms of a non-metal or metalloid to those atoms.", "Electrons between the atoms, as in an electride, count as an atom's unless the density has a maximum there."], "structure": {"cell": {"a": 6.461, "b": 3.314, "c": 8.015}, "sites": [["Ti", "4c", 0.0205, 0.25, 0.1694], ["Ti", "4c", 0.1489, 0.25, 0.5595], ["S", "4c", 0.273, 0.25, 0.8493]], "relaxed_in": "r²SCAN", "starting_structure": "a calculated one from the Alexandria database"}, "values": {"mean_charges_e": {"Ti": 0.88, "S": -1.75}, "charges_of_unlike_sites_e": {"Ti1": 0.98, "Ti2": 0.77}, "mean_basin_volumes_Å3": {"Ti": 12.1, "S": 18.7}}, "ground_state": {"method": "r²SCAN", "program": "our DFT code", "energy_above_hull_meV_per_atom": 50, "magnetic_order": "none"}, "notes_on_the_results": {"notes": ["The remaining notes are on the crystal's structure and ground state.", "The crystal lies 50 meV per atom above another structure of this formula, a measured one (COD 2310457) in space group Pnnm."]}, "run_times": {"this_property": ["Our DFT code, r²SCAN single point with Bader charges (12 atoms, 540 k-points): 10 s on 16 vCPUs (AMD EPYC)."]}}